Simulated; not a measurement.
{"formula": "AuSnP2", "space_group": "C2/m", "property": "orbital make-up of the electronic states", "method": {"name": "r²SCAN, with Löwdin's projections of the states", "program": "our DFT code", "known_error": "In our tests on 61 crystals, our DFT code and VASP agreed within 0.05 eV on a centre and 1 point on a share nine times in ten, but another choice of orbitals often changes a share by 10 to 60% of itself, and typically moves a centre by 0.1 eV, or by 0.3 for an early metal's d and 0.7 for a metal's p."}, "notes": ["Our DFT code projects the states on free atoms' orbitals, made orthogonal by Löwdin's method, and our own script averages over energy, so counts and shares are approximate.", "A shell's centre is the mean energy of the middle 80% of its filled states, over all its element's atoms, and its marks are the means around their 10% and 90% points. Its count includes its share of the bonds, so a formally empty shell has one too.", "Energies are from the Fermi level, and states are counted down to −12 eV, or −17 for Sn 5s, Sn 5p and P 3p. A shell may have gaps between its marks, so its centre is a mean and needn't be a level. Weight in a distant band can pull a mark far out, and the centre too.", "Densities of states are of both spins, and are converged to about 5%, except beside narrow peaks and in dips. Those at the Fermi level are averaged over about 0.1 eV, so beside a steep edge they take in its tail.", "The rest of the states lies in shells that aren't named, such as most elements' outer s, or in no orbital, as between the atoms. Most metals' empty p shells aren't projected on, so their neighbours' counts and shares take in part of that weight.", "These states are calculated without spin–orbit coupling, which would split Au 5d and Sn 5p."], "values": {"filled_shells": {"Au 5d": {"electrons_per_atom": 9.5, "centre_eV": -5.39, "lower_mark_eV": -6.9, "upper_mark_eV": -3.7}, "Sn 5s": {"electrons_per_atom": 1.7, "centre_eV": -6.92, "lower_mark_eV": -9.8, "upper_mark_eV": -1.8}, "Sn 5p": {"electrons_per_atom": 2.4, "centre_eV": -3.84, "lower_mark_eV": -8.7, "upper_mark_eV": -0.5}, "P 3p": {"electrons_per_atom": 3.4, "centre_eV": -4.72, "lower_mark_eV": -10.0, "upper_mark_eV": -1.6}}, "states_at_the_fermi_level_per_eV_per_atom": 0.24, "mean_states_per_eV_per_atom_in_ranges_from_the_fermi_level": {"−1.5 to 0 eV": 0.25, "−0.3 to 0 eV": 0.25, "0 to 0.3 eV": 0.26, "0 to 1.5 eV": 0.33}, "shares_at_the_fermi_level_percent": {"Sn 5p": 49, "P 3p": 20, "Au 5d": 10, "Sn 5s": 7, "the rest": 14}, "states_at_the_fermi_level_per_eV_per_atom_of_its_element": {"Au 5d": 0.098, "Sn 5s": 0.072, "Sn 5p": 0.47, "P 3p": 0.096}}, "structure": {"cell": {"a": 11.069, "b": 3.315, "c": 4.892, "beta": 111.22}, "sites": [["Au", "2a", 0, 0, 0], ["Sn", "2d", 0, 0.5, 0.5], ["P", "4i", 0.2336, 0, 0.1336]], "relaxed_in": "r²SCAN", "starting_structure": "a calculated one from the Alexandria database"}, "ground_state": {"method": "r²SCAN", "program": "our DFT code", "energy_above_hull_meV_per_atom": 30, "magnetic_order": "none"}, "notes_on_the_results": {"notes": ["Within 1.5 eV of the Fermi level the density of states, per eV and atom and averaged over about 0.1 eV, is highest (0.40) at +1.05 eV. Within 1.5 eV of the Fermi level it is lowest (0.19) at −0.80 eV."]}, "run_times": {"this_property": ["Our DFT code, r²SCAN single point with density of states (4 atoms, 968 k-points, 6,615-point k-mesh for the density of states): 24 s on 16 vCPUs (AMD EPYC)."]}}